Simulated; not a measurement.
{"material": "P2₁3 PdGa(100) on Fm-3m Co(100)", "family": "joints between two conductors", "design": {"substrate": "Co Fm-3m", "film": "PdGa", "fit": 1}, "method": "One abrupt interface between two stoichiometric slabs in vacuum, at 0 K, with the film strained to the substrate. Indices are on the axes of each space group's standard setting. Each crystal was relaxed beforehand in r²SCAN+rVV10 in VASP. The learned potential PET-MAD ranked its faces and endings, and with D3 chose the arrangement, and but for magnetic metals and some other magnets set the film's thinning and inner displacements and each slab's far face, which DFT holds as they are. r²SCAN+rVV10 in our DFT code (PAW, 480 eV, dipole correction) relaxed up to 6 Å on each side of the interface, and the same atoms of each slab alone, for up to three pairs of endings. The values are those of the pair with the highest work of separation less the cost of its two cuts, which is the potential's less what the bare slabs gain in DFT.", "check_against_measurements": {"summary": "The works were compared with published values for 30 pairs. The 6 pairs of solid elements, whose values rest on estimated surface energies, were 0.27 J/m² off (root mean square), but the 24 of a metal on a carbide, nitride or boride, mostly measured as liquid drops and then raised by 28% (the median by which the solid metals' calculated surface energies exceed their liquids' measured surface tensions), were 1.3 J/m² too high on average, and their differences hardly beat predicting none (1.15 against 1.26 J/m²). The work functions of 41 faces, nearly all of elements, were 0.31 eV off, and 0.11 eV too low on average. Works between other compounds, and the distance, are unchecked. About a fifth of the library was added after this comparison: most of its magnets, ordered alloys and semimetals, every crystal of over 24 atoms, and those with Pr, Nd or a noble gas.", "properties": {"work of separation": {"bar": "missed, with an error in a change of 1.18 J/m², against a bar of 0.45 and 1.44 for predicting no change", "least_change_taken_as_resolved": "1.45 J/m²"}, "contact potential": {"bar": "missed, with an error in a change of 0.41 eV, against a bar of 0.30 and 0.82 for predicting no change", "least_change_taken_as_resolved": "0.45 eV"}}}, "warnings": ["Nothing tests how far the two crystals would react in time, or whether this interface could be grown. Other faces, endings or oxygen contents can give very different values."], "caution": "Some of these results are doubtful; see the notes after them.", "substrate": {"formula": "Co", "space_group": "Fm-3m", "lattice_lengths_A": [3.502, 3.502, 3.502], "face": "(100)", "cells_in_the_ending": 1, "outer_planes_before_relaxing": "Co, Co at 1.8 Å", "bare_work_function_eV": 4.45}, "film": {"formula": "PdGa", "space_group": "P2_13", "lattice_lengths_A": [4.889, 4.889, 4.889], "face": "(100)", "cells_in_the_ending": 1, "outer_planes_before_relaxing": "PdGa, PdGa at 1.0 Å, PdGa at 2.5 Å", "on_the_relaxed_bare_face": "each element's outermost atom lies at a depth of 0.0 Å for Ga and 0.0 Å for Pd", "note": "The lattice lengths are the unstrained crystal's, and the bare levels the strained film's.", "bare_work_function_eV": 4.6}, "fit": "1 cell of PdGa(100) on 4 of Co(100), with [001] along [011], in 24.5 Å² and 48 atoms; the film is strained by +1.3% and +1.3% in the plane and −1.1% along its normal", "values": {"work_of_separation_J_per_m2": 3.3, "shortest_distance_across_A": 2.43, "contact_potential_eV": 0.15}, "standard_errors": {}, "definitions": {"work_of_separation_J_per_m2": "The energy to part the interface into two relaxed slabs, with the film still strained.", "shortest_distance_across_A": "The shortest distance between an atom of the substrate and one of the film.", "contact_potential_eV": "The film's work function less the substrate's, on the bare faces that join."}, "search": ["the learned potential PET-MAD, with D3's dispersion, relaxed 32 placings, and has a work of separation of 4.48 J/m² for this one", "PdGa ends, before relaxing and in one cell of its face, in PdGa, PdGa at 1.0 Å, PdGa at 2.5 Å", "PdGa is chiral, and the search may have laid it in either hand", "the potential has no spin, and was given Ni in place of Co", "in the search, ferromagnetic Co kept its bulk's structure throughout"], "other_endings": [], "bonding": "shortest distance across 2.43 Å (Ga–Co, the film's atom first); contacts within 1.17 times their covalent radii and 0.7 Å of both atoms' shortest: Ga–Co 32.6 per nm² at 2.43–2.64 Å, Pd–Co 28.5 per nm² at 2.69–3.02 Å", "structure": {"cell_A": [[4.953, 0.0, 0.0], [0.0, 4.953, 0.0], [0.0, 0.0, 35.84]], "symbols": "Co Co Co Co Co Co Co Co Co Co Co Co Co Co Co Co Co Co Co Co Co Co Co Co Co Co Co Co Pd Ga Ga Pd Pd Ga Ga Pd Pd Ga Ga Pd Pd Ga Ga Pd Pd Ga Ga Pd", "substrate_atoms": 28, "positions_from_the_learned_potential_A": [[0.0, 0.0, 6.68], [1.24, 1.24, 8.43], [0.0, 0.0, 10.18], [1.24, 1.24, 11.93], [0.0, 0.0, 13.68], [1.24, 1.24, 15.43], [0.0, 0.0, 17.19], [0.0, 2.48, 6.68], [1.24, 3.71, 8.43], [0.0, 2.48, 10.18], [1.24, 3.71, 11.93], [0.0, 2.48, 13.68], [1.24, 3.71, 15.43], [0.0, 2.48, 17.19], [2.48, 0.0, 6.68], [3.71, 1.24, 8.43], [2.48, 0.0, 10.18], [3.71, 1.24, 11.93], [2.48, 0.0, 13.68], [3.71, 1.24, 15.43], [2.48, 0.0, 17.19], [2.48, 2.48, 6.68], [3.71, 3.71, 8.43], [2.48, 2.48, 10.18], [3.71, 3.71, 11.93], [2.48, 2.48, 13.68], [3.71, 3.71, 15.43], [2.48, 2.48, 17.19], [1.61, 3.2, 29.11], [4.14, 2.31, 29.16], [1.52, 0.71, 28.51], [4.03, 4.75, 28.3], [3.01, 2.24, 26.81], [0.55, 3.25, 26.82], [3.04, 4.79, 25.96], [0.52, 0.81, 25.89], [1.54, 3.31, 24.5], [3.96, 2.32, 24.43], [1.53, 0.79, 23.59], [4.03, 4.73, 23.55], [3.0, 2.32, 22.07], [0.51, 3.23, 21.96], [2.97, 4.79, 21.25], [0.54, 0.81, 21.24], [1.37, 3.54, 19.57], [3.83, 3.79, 18.85], [1.16, 1.14, 18.83], [3.59, 1.36, 19.33]], "relaxed_positions_A": [[0.0, 0.0, 6.68], [1.24, 1.24, 8.43], [0.0, 0.0, 10.18], [1.24, 1.24, 11.93], [-0.0, 0.0, 13.67], [1.25, 1.24, 15.41], [-0.0, -0.01, 17.08], [0.0, 2.48, 6.68], [1.24, 3.71, 8.43], [0.0, 2.48, 10.18], [1.24, 3.71, 11.93], [0.0, 2.47, 13.67], [1.24, 3.72, 15.41], [0.02, 2.49, 17.12], [2.48, 0.0, 6.68], [3.71, 1.24, 8.43], [2.48, 0.0, 10.18], [3.71, 1.24, 11.93], [2.48, 0.0, 13.67], [3.71, 1.24, 15.43], [2.48, -0.02, 17.12], [2.48, 2.48, 6.68], [3.71, 3.71, 8.43], [2.48, 2.48, 10.18], [3.71, 3.71, 11.93], [2.48, 2.47, 13.67], [3.71, 3.7, 15.4], [2.46, 2.5, 17.14], [1.6, 3.22, 29.17], [4.13, 2.33, 29.22], [1.51, 0.72, 28.56], [4.01, 4.77, 28.36], [3.0, 2.26, 26.87], [0.54, 3.26, 26.87], [3.03, 4.81, 26.02], [0.51, 0.83, 25.95], [1.53, 3.32, 24.55], [3.95, 2.33, 24.49], [1.53, 0.8, 23.65], [4.04, 4.72, 23.58], [2.98, 2.31, 22.1], [0.51, 3.24, 21.99], [2.94, 4.81, 21.31], [0.51, 0.82, 21.29], [1.44, 3.56, 19.56], [3.9, 3.76, 18.96], [1.14, 1.13, 18.9], [3.57, 1.32, 19.29]], "largest_force_eV_per_A": 0.034}, "notes_on_the_results": {"warnings": ["The joined cell has rearranged, moving an atom of Pd in PdGa by 1.7 Å, and another search could end elsewhere."]}, "run_times": ["structure search with the learned potential PET-MAD and D3 (48 atoms): 111 s on 16 vCPUs (AMD EPYC).", "r²SCAN+rVV10 relaxation of a slab in our DFT code, 3 runs (20 to 48 atoms): 43 to 438 s each on 16 vCPUs (AMD EPYC, Intel Xeon).", "r²SCAN+rVV10 single point of a slab in our DFT code, 3 runs (20 to 48 atoms): 23 to 458 s each on 16 vCPUs (AMD EPYC)."]}